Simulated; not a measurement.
{"formula": "TiNi3", "space_group": "P6_3/mmc", "property": "lattice thermal conductivity", "of": {"temperature_K": 600}, "method": {"name": "the phonons' Boltzmann equation with three-phonon, four-phonon and isotope scattering but none by electrons, and wave-like tunnelling between branches, on forces from r²SCAN", "program": "The DFT code, phono3py 4.13 and FourPhonon 1.3, with our own scripts for the force constants", "known_error": "In our test on six metals, against the lattice's part in published calculations that have the electrons' scattering, three came within 15% and three were about 2 to 4 times too high, and four carbides and nitrides that we checked for their high values were 4 to 9 times too high."}, "notes": ["The conductivity is a mean over directions, for the perfect lattice as it is at 0 K, whether or not that survives to this temperature.", "The force constants were fitted to the forces in 54 randomly displaced supercells, without the long-range forces of Born charges, which need a gap.", "In r²SCAN the crystal has no gap, or one of under 0.1 eV. Heat that electrons carry, which is most of a good metal's, is left out, and so is their scattering of phonons. In our test, InAs, InSb and black phosphorus, whose calculated gaps are under 0.1 eV, came within 13% of their measured conductivities. Cu, TiC and θ-TaN came within 15% of the lattice's part in published calculations that have that scattering, but W was 4 times as high. Al was about 2 to 3.5 times as high as published even without it. TiN, HfN, TaC and NbC, which were checked for their high values, were 4 to 9 times as high as published lattice parts.", "The strongest bonds set the cubic forces' share, which says little of a loosely held atom.", "The carriers' medians are weighted by the heat that each mode carries, and that of the free path needn't be the product of the other two. These medians follow whichever modes still carry the heat, so more scattering can raise them.", "Branches are counted from the lowest at each wavevector.", "The phonons' mesh has 405 wavevectors, and a listed mode's share of the heat is that of all its equivalent wavevectors together. The modes nearest Γ also stand for the longer waves that the mesh misses, so their shares, and those of the lowest frequencies, depend on the mesh. The four-phonon rates are sampled at random, so the lifetime and share of a mode that is scattered mostly that way can be far off.", "Tunnelling between branches is in the conductivity, and is left out of the shares of the heat and of the medians. Tunnelling isn't calculated again for any figure in grains, with one isotope or without four-phonon scattering.", "The grains' walls are taken to scatter every phonon.", "The heat capacity and the diffusivity too are the vibrations' alone.", "The supercells' electrons are smeared by 0.2 eV, which weakens any anomaly that comes from the Fermi surface.", "Wavevectors q are in the reciprocal axes of the conventional cell."], "values": {"conductivity_W_per_m_K": 8.3, "conductivity_by_axis_W_per_m_K": {"a": 8.3, "b": 8.3, "c": 8.1}, "isotopically_pure_conductivity_W_per_m_K": 8.7, "conductivity_in_100_nm_grains_W_per_m_K": 7.0, "lattice_thermal_diffusivity_mm2_per_s": 2.3, "isochoric_heat_capacity_MJ_per_m3_K": 3.56, "heat_carriers": {"median_free_path_nm": 8.9, "median_speed_km_per_s": 2.8, "median_lifetime_ps": 4.0, "percent_of_heat_capacity_that_carries_half_the_heat": 4.3}, "frequency_below_which_heat_is_carried_cm-1": {"50%": 131, "90%": 215}, "percent_of_heat_by_frequency_cm-1": {"0 to 50": 9, "50 to 75": 17, "75 to 100": 8, "100 to 125": 13, "125 to 150": 14, "150 to 175": 12, "175 to 200": 12, "200 to 225": 7, "225 to 250": 5, "over 250": 3}, "percent_of_heat_by_branch": {"1": 14, "2": 13, "3": 19, "4": 6, "5": 8, "6": 3, "7 to 48": 38}, "modes_that_carry_the_most_heat": [{"branch": 3, "at": "q = (1/9, 0, 0)", "equivalent_wavevectors": 6, "frequency_cm-1": 56, "speed_km_per_s": 6.4, "lifetime_ps": 14, "percent_of_heat": 4.7}, {"branch": 3, "at": "q = (1/9, 0, 1/5)", "equivalent_wavevectors": 12, "frequency_cm-1": 74, "speed_km_per_s": 6.1, "lifetime_ps": 8.8, "percent_of_heat": 4.6}, {"branch": 1, "at": "q = (1/9, 0, 1/5)", "equivalent_wavevectors": 12, "frequency_cm-1": 40, "speed_km_per_s": 3.4, "lifetime_ps": 12, "percent_of_heat": 1.9}, {"branch": 1, "at": "q = (1/9, 0, 0)", "equivalent_wavevectors": 6, "frequency_cm-1": 28, "speed_km_per_s": 3.3, "lifetime_ps": 22, "percent_of_heat": 1.9}, {"branch": 2, "at": "q = (1/9, 0, 0)", "equivalent_wavevectors": 6, "frequency_cm-1": 30, "speed_km_per_s": 3.5, "lifetime_ps": 18, "percent_of_heat": 1.7}, {"branch": 3, "at": "q = (1/9, 1/9, 1/5)", "equivalent_wavevectors": 12, "frequency_cm-1": 104, "speed_km_per_s": 5.4, "lifetime_ps": 4.5, "percent_of_heat": 1.5}, {"branch": 2, "at": "q = (1/9, 0, 1/5)", "equivalent_wavevectors": 12, "frequency_cm-1": 45, "speed_km_per_s": 3.8, "lifetime_ps": 7.5, "percent_of_heat": 1.5}, {"branch": 4, "at": "q = (2/9, 0, 1/5)", "equivalent_wavevectors": 12, "frequency_cm-1": 117, "speed_km_per_s": 5.7, "lifetime_ps": 4.2, "percent_of_heat": 1.5}], "heat_capacity_weighted_anharmonic_linewidth_percent_of_frequency": 0.91, "cubic_forces_at_classical_thermal_displacements_percent_of_harmonic": 20, "four_phonon_percent_of_heat_carrying_phonons_scattering": 16, "tunnelling_percent_of_conductivity": 9}, "structure": {"cell": {"a": 5.053, "c": 8.237}, "sites": [["Ti", "2a", 0, 0, 0], ["Ti", "2c", "1/3", "2/3", 0.25], ["Ni", "6g", 0.5, 0, 0], ["Ni", "6h", 0.8278, 0.6556, 0.25]], "relaxed_in": "r²SCAN", "starting_structure": "a measured one from the Crystallography Open Database"}, "ground_state": {"method": "r²SCAN", "program": "dft", "energy_above_hull_meV_per_atom": 0, "magnetic_order": "none"}, "notes_on_the_results": {"notes": ["The conductivity would be 25% higher without four-phonon scattering, and 2% lower in the relaxation-time approximation.", "Our own correction for the longest sound waves, which phono3py's mesh samples poorly, gives 8% of the conductivity.", "A separate calculation of its harmonic spectrum, by frozen waves, found no imaginary mode at its own wavevectors."]}, "run_times": {"this_property": ["Drawing of randomly displaced supercells: 2 s on 4 vCPUs (AMD EPYC).", "r²SCAN single point, 58 runs: from 53 s (48 atoms, 30 k-points) to 13 min (80 atoms, 48 k-points) on 16 vCPUs (AMD EPYC), summing to 3.7 h.", "phono3py and FourPhonon, phonon Boltzmann transport with three-phonon scattering and randomly sampled four-phonon processes, after a fit of force constants to given forces (16 atoms, 405 three-phonon q-points): 2.2 min on 16 vCPUs (AMD EPYC).", "Together these used 60 vCPU-hours."]}}